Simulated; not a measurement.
{"conductor": "Cu3Al (space group Pmmn)", "space_group": "Pmmn (59)", "shape": "a free-standing wire along [001]", "atoms_in_the_bare_cut's_repeat": "Al3Cu9", "nominal_diameter_nm_at_r²SCAN's_lattice": 0.64, "series": ["The wires of Cu3Al (space group Pmmn) along [001]"], "about": "The ballistic conductance counts the channels that are open along the current, with the atoms at rest. It's the most that this perfect periodic structure could pass, with ideal contacts, and isn't a resistivity: a real line conducts far less once it's longer than a mean free path, and roughness can scatter its surface's states most.", "method": "Plane-wave PAW DFT in VASP, in r²SCAN, PBEsol and RPBE, at 450 eV, with the datasets Al and Cu, about 11 Å of vacuum and no dipole correction. The structure is r²SCAN's, and in PBEsol and RPBE it's scaled evenly to that method's own bulk volume, without being relaxed again. The self-consistent run, which gives the work function, has a Gaussian smearing of 0.06 eV, and k-points that span 60 Å or more. In its fixed potential we took the bands and their slopes at 70 k-points in r²SCAN, on a mesh that is 6 times as fine near the Fermi level. Our own script then continued each level linearly across its cell of that mesh, found the chemical potential at 300 K, and averaged the number of open channels over the electrons' energies. The bulk's values are calculated likewise, along the same direction. The nominal diameter and cross-section are those of a cylinder that holds the conductor's atoms at the bulk's mean volume for an atom. The excess energy is at 0 K, over as much of the bulk crystal as its atoms make. 1 fΩ m² is 10⁻¹⁵ Ω m², and one quantum is 77.5 µS.", "structure_found_by": "Of the round cuts of about this diameter through the crystal, we took the one that breaks the fewest bonds for its girth and keeps near the formula, by a count of bonds and not by DFT. It keeps r²SCAN's bulk lattice along its axis, in the shortest repeat. PBEsol relaxed all its atoms, both as cut and from a shaken start with no symmetry. The shaken one ended no lower, to within 5 meV, so r²SCAN then relaxed the other. Longer repeats and other packings weren't searched, so it needn't be the lowest form, and a real wire might reconstruct or break up. r²SCAN's relaxation has 0.1 eV of smearing, and k-points that span 80 Å or more. With those it also tried a start with parallel moments and one with mixed signs. No moment of 0.1 μB stayed that lowers the cell by 3 meV. r²SCAN's final run at that structure had no spin and a conductance along [001] of 1.07 per fΩ m². Another start ended 3 meV lower, with a largest moment of 0.02 μB and a conductance along [001] of 0.885 per fΩ m². On k-points that span 150 Å, a new start gained 1.1 meV at best. We then relaxed it once more, from that other start, with those k-points and the final run's smearing, and with each stage taking the last one's density. It then lay 110 meV below the first of those two states. Spin then gained it under 1 meV, so its final run has none. The results are all at this last structure, where the other methods have no spin. Another magnetic order may be lower still.", "tests": "Our sums gave free electrons' exact conductance within 1% in one, two and three dimensions, but they can miscount at a node or a small gap, usually upwards, unless the mesh there is very fine. Several metals' bulk conductances are within about 1% of those that a second code, our DFT code, gave by another method, and CoSi's and CuAl2's within 3%. A finer mesh moved most tested bulks' by at most about 1%. In six wires, of Cu, Ru, Mo, NiAl, CoSi and NbAs, a cutoff of 600 eV, 5 Å more vacuum or denser k-points in the self-consistent run moved r²SCAN's conductance by at most 1.3%, its excess energy by 0.2% and its work function by 0.09 eV (2%). Two other settings matter more. ", "lab_check": "The conductance hasn't been checked against measurements. The work functions missed our check, on 24 clean faces of ten elements, in films of 1.5 nm or more, against Derry, Kern and Worth's recommended values (as arXiv:1902.07811 quotes them). On average r²SCAN's were 0.28 eV (5.9%) off, PBEsol's 0.20 eV (4.2%) and RPBE's 0.41 eV (8.7%), mostly too low, where our mark was 5%. Their changes between faces were 38 to 43% off, against a mark of 35%, though about 89% had the right sign.", "doubts": ["Some of these results are doubtful; see the notes after them."], "results": {"r²SCAN": {"ballistic_conductance_along": {"[001]": {"in_quanta_of_2e2_over_h": 3.92, "per_area_of_the_cross_section_per_fOhm_m2": 0.942, "the_bulk's_per_fOhm_m2": 0.944, "over_the_bulk's": 0.998, "quanta_with_the_chemical_potential_shifted_by_eV": {"-0.2": 3.05, "-0.1": 3.22, "+0.1": 2.76, "+0.2": 3.08}, "conductivity_over_the_bulk's_if_all_states_had_one_lifetime": 0.652}}, "density_of_states_at_the_chemical_potential_per_eV_and_atom_of_the_conductor": 0.541, "the_bulk's_density_of_states": 0.305, "work_function_eV": 4.09, "excess_energy_eV_per_atom": 0.931, "excess_energy_per_nominal_surface_J_m2": 1.99}, "PBEsol": {"lengths_scaled_by": 0.998, "ballistic_conductance_along": {"[001]": {"in_quanta_of_2e2_over_h": 3.9, "per_area_of_the_cross_section_per_fOhm_m2": 0.94, "the_bulk's_per_fOhm_m2": 0.957, "over_the_bulk's": 0.983, "quanta_with_the_chemical_potential_shifted_by_eV": {"-0.2": 3.06, "-0.1": 3.58, "+0.1": 2.89, "+0.2": 3.57}, "conductivity_over_the_bulk's_if_all_states_had_one_lifetime": 0.708}}, "density_of_states_at_the_chemical_potential_per_eV_and_atom_of_the_conductor": 0.521, "the_bulk's_density_of_states": 0.322, "work_function_eV": 4.13, "excess_energy_eV_per_atom": 0.954, "excess_energy_per_nominal_surface_J_m2": 2.04}, "RPBE": {"lengths_scaled_by": 1.0232, "ballistic_conductance_along": {"[001]": {"in_quanta_of_2e2_over_h": 3.99, "per_area_of_the_cross_section_per_fOhm_m2": 0.915, "the_bulk's_per_fOhm_m2": 0.936, "over_the_bulk's": 0.978, "quanta_with_the_chemical_potential_shifted_by_eV": {"-0.2": 3.06, "-0.1": 3.64, "+0.1": 2.99, "+0.2": 3.84}, "conductivity_over_the_bulk's_if_all_states_had_one_lifetime": 0.688}}, "density_of_states_at_the_chemical_potential_per_eV_and_atom_of_the_conductor": 0.589, "the_bulk's_density_of_states": 0.336, "work_function_eV": 3.93, "excess_energy_eV_per_atom": 0.733, "excess_energy_per_nominal_surface_J_m2": 1.49}}, "agreement_on_the_conductance_per_area": {"[001]": {"range_across_methods_as_percent_of_their_mean": 3, "it_is": "within 3% of the bulk's in at least one method"}}, "inside_the_wire": {"about": "In r²SCAN. The shares of the conductance along [001] weigh each state by its projections on the atoms' spheres, which favour d orbitals.", "a_bond_joins_atoms_of_the_ideal_cut_within_A": 3.08, "percent_of_the_bulk's_bonds_lost": 39, "mean_change_in_a_bond's_length_percent": -0.9, "widest_distance_across_between_nuclei_A": 5.1, "percent_of_atoms_that_lost_a_bond": 92, "percent_of_the_conductance_on_those": 92}, "structure_in_r²SCAN": {"repeat_A": [[4.4724, 0.0, 0.0]], "currents'_directions": {"[001]": [1.0, 0.0, 0.0]}, "atoms_A": [["Cu", 0.457, 4.112, 7.309], ["Al", 3.03, 3.678, 5.855], ["Cu", 2.719, 4.187, 8.629], ["Cu", 4.023, 6.265, 8.121], ["Cu", 1.918, 5.912, 6.637], ["Cu", 0.881, 4.051, 4.934], ["Al", 1.793, 6.399, 9.035], ["Cu", 3.483, 2.06, 7.718], ["Cu", 1.257, 2.05, 6.404], ["Cu", 4.122, 5.912, 5.738], ["Al", 1.236, 2.224, 8.819], ["Cu", 0.431, 4.45, 9.655]]}, "notes_on_the_results": {"doubts": ["An atom moved by 0.8 Å from the ideal cut, so this has partly rebuilt itself, and may no longer have the named faces or the crystal's packing.", "In r²SCAN two starts ended in different states of the spins, and this is the lowest that we found."]}, "run_times": ["r²SCAN relaxation of a bulk crystal, in VASP, 2 runs (8 atoms): 101 to 342 s each on 16 vCPUs (AMD EPYC, Intel Xeon).", "r²SCAN bands of a bulk crystal, in VASP (8 atoms): 1,508 s on 32 vCPUs (AMD EPYC).", "PBEsol relaxation of a bulk crystal, in VASP, 2 runs (8 atoms): 50 to 283 s each on 16 vCPUs (AMD EPYC).", "PBEsol bands of a bulk crystal, in VASP (8 atoms): 558 s on 32 vCPUs (AMD EPYC).", "RPBE relaxation of a bulk crystal, in VASP, 2 runs (8 atoms): 68 to 241 s each on 16 vCPUs (AMD EPYC).", "RPBE bands of a bulk crystal, in VASP (8 atoms): 674 s on 32 vCPUs (AMD EPYC).", "PBEsol relaxation of a wire, in VASP, 2 runs (12 atoms): 147 to 168 s each on 32 vCPUs (AMD EPYC).", "r²SCAN relaxation of a wire, in VASP (12 atoms): 782 s on 32 vCPUs (AMD EPYC).", "r²SCAN single point of a wire, in VASP, 8 runs (12 atoms): 94 to 578 s each on 32 vCPUs (AMD EPYC, Intel Xeon).", "r²SCAN bands of a wire, in VASP, 3 runs (12 atoms): 741 to 1,290 s each on 32 vCPUs (AMD EPYC, Intel Xeon).", "r²SCAN single point of a bulk crystal, in VASP (8 atoms): 570 s on 16 vCPUs (AMD EPYC).", "PBEsol bands of a wire, in VASP, 2 runs (12 atoms): 258 to 385 s each on 32 vCPUs (AMD EPYC, Intel Xeon).", "PBEsol single point of a bulk crystal, in VASP (8 atoms): 202 s on 16 vCPUs (AMD EPYC).", "RPBE bands of a wire, in VASP, 2 runs (12 atoms): 262 to 415 s each on 32 vCPUs (AMD EPYC).", "RPBE single point of a bulk crystal, in VASP (8 atoms): 217 s on 16 vCPUs (AMD EPYC).", "r²SCAN relaxation and then bands of a wire, in VASP (12 atoms): 11,889 s on 32 vCPUs (Intel Xeon)."]}